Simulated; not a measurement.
{"formula": "Sr3I5Br", "space_group": "P2/m", "property": "Bader charges", "method": {"name": "r²SCAN+rVV10, with Bader's analysis of the density", "program": "our DFT code", "known_error": "In our tests on over 100 crystals, our DFT code's and VASP's mean charges of an element differed by 0.01 e in the median, and by about 0.3 e at most, in perchlorates, where our DFT code's match a calculation with all the electrons."}, "notes": ["A Bader charge is not an oxidation state: in a salt it's usually smaller, and in an alloy it also counts how the atoms share the space.", "Our own script averages the atoms' charges, and gives any maximum of the density on a bond between two like atoms of a non-metal or metalloid to those atoms.", "The values leave out spin–orbit coupling.", "The remaining notes are on the crystal's structure and ground state.", "The gap of a halide in r²SCAN+rVV10 is typically 25 to 35% too narrow, by our tests.", "With spin–orbit coupling a gap in r²SCAN+rVV10 is usually too narrow, so it needn't be nearer the real one than the gap without."], "caution": "The crystal's structure or ground state is in some doubt; see the notes after the results.", "values": {"mean_charges_e": {"Sr": 1.57, "I": -0.78, "Br": -0.81}, "mean_basin_volumes_Å3": {"Sr": 20.6, "I": 58.2, "Br": 44.2}}, "structure": {"cell": {"a": 7.438, "b": 4.838, "c": 22.542, "beta": 91.99}, "sites": [["Sr", "1a", 0, 0, 0], ["Sr", "1h", 0.5, 0.5, 0.5], ["Sr", "2m", 0.0223, 0, 0.6677], ["Sr", "2n", 0.4809, 0.5, 0.8272], ["I", "2m", 0.2416, 0, 0.8819], ["I", "2m", 0.2988, 0, 0.2355], ["I", "2m", 0.3795, 0, 0.5873], ["I", "2n", 0.13, 0.5, 0.4178], ["I", "2n", 0.252, 0.5, 0.0542], ["Br", "2n", 0.1915, 0.5, 0.7299]], "relaxed_in": "r²SCAN+rVV10", "starting_structure": "a calculated one from the Alexandria database"}, "ground_state": {"method": "r²SCAN+rVV10", "program": "our DFT code", "energy_above_hull_meV_per_atom": 50, "magnetic_order": "none"}, "notes_on_the_results": {"notes": ["The basins leave out 2% of the cell, where the density is under 0.001 electrons per bohr³.", "The remaining notes are on the crystal's structure and ground state.", "The crystal's relaxation moved far from the starting structure."]}, "run_times": {"this_property": ["Our DFT code, r²SCAN+rVV10 single point with Bader charges (18 atoms, 48 k-points): 42 s on 16 vCPUs (Intel Xeon)."]}}